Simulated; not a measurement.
{"formula": "Na3NdPm2S6", "space_group": "C2/m", "property": "orbital make-up of the electronic states", "method": {"name": "r²SCAN, with Löwdin's projections of the states", "program": "our DFT code", "known_error": "In our tests on 61 crystals, our DFT code and VASP agreed within 0.05 eV on a centre and 1 point on a share nine times in ten, but another choice of orbitals often changes a share by 10 to 60% of itself, and typically moves a centre by 0.1 eV, or by 0.3 for an early metal's d and 0.7 for a metal's p."}, "notes": ["Our DFT code projects the states on free atoms' orbitals, made orthogonal by Löwdin's method, and our own script averages over energy, so counts and shares are approximate.", "A shell's centre is the mean energy of the middle 80% of its filled states, over all its element's atoms, and its marks are the means around their 10% and 90% points. Its count includes its share of the bonds, so a formally empty shell has one too.", "Energies are from the valence-band top, and states are counted down to −17 eV. A shell may have gaps between its marks, so its centre is a mean and needn't be a level. Weight in a distant band can pull a mark far out, and the centre too.", "The shares of the highest filled and the lowest empty state are means over any states that are degenerate with them. Those within 0.3 eV can differ, since a flatter band nearby can outweigh that state.", "The rest of the states lies in shells that aren't named, such as most elements' outer s, or in no orbital, as between the atoms. Most metals' empty p shells aren't projected on, so their neighbours' counts and shares take in part of that weight.", "The d shells of Nd and Pm are wide enough to take in part of the neighbours' states, so their weight in the filled states can be too high.", "The remaining notes are on the crystal's structure and ground state.", "Nd and Pm are calculated as trivalent, with their 4f electrons held in the core, so those moments and levels are left out. Their PAW files are pslibrary's, regenerated with an added f projector that was set by agreement with VASP.", "The gap in r²SCAN is usually too narrow, but the 4f levels that are left out, above all Pr's and Tb's, can really lie inside a wide gap, and make the real one narrower still."], "structure": {"cell": {"a": 7.106, "b": 12.307, "c": 7.051, "beta": 109.63}, "sites": [["Na", "2a", 0, 0, 0], ["Na", "4g", 0, 0.3332, 0], ["Nd", "2d", 0, 0.5, 0.5], ["Pm", "4h", 0, 0.1667, 0.5], ["S", "4i", 0.2431, 0, 0.7347], ["S", "8j", 0.2457, 0.3324, 0.7344]], "relaxed_in": "r²SCAN", "starting_structure": "a calculated one from the Alexandria database"}, "values": {"filled_shells": {"Nd 5d": {"electrons_per_atom": 1.8, "centre_eV": null, "lower_mark_eV": null, "upper_mark_eV": -1.0}, "Pm 5d": {"electrons_per_atom": 1.8, "centre_eV": null, "lower_mark_eV": null, "upper_mark_eV": -1.0}, "S 3p": {"electrons_per_atom": 4.9, "centre_eV": -1.33, "lower_mark_eV": -2.4, "upper_mark_eV": -0.4}}, "shares_within_0.3_eV_of_the_valence_band_top_percent": {"S 3p": 96, "Pm 5d": 1, "Nd 5d": 1, "the rest": 2}, "shares_within_0.3_eV_of_the_conduction_band_bottom_percent": {"Pm 5d": 52, "Nd 5d": 28, "S 3p": 10, "the rest": 10}, "shares_of_the_highest_filled_state_percent": {"S 3p": 98, "the rest": 2}, "shares_of_the_lowest_empty_state_percent": {"Pm 5d": 53, "Nd 5d": 28, "S 3p": 9, "the rest": 10}}, "ground_state": {"method": "r²SCAN", "program": "our DFT code", "energy_above_hull_meV_per_atom": 0, "magnetic_order_without_4f_moments": "none"}, "notes_on_the_results": {"notes": ["Part of Nd 5d lies far down, among the s bands, which pull its lower mark down to −10.4 eV, and can pull its centre too, which comes out at −2.57 eV, so neither is given as a value.", "Part of Pm 5d lies far down, among the s bands, which pull its lower mark down to −10.5 eV, and can pull its centre too, which comes out at −2.58 eV, so neither is given as a value."]}, "run_times": {"this_property": ["Our DFT code, r²SCAN single point with density of states (12 atoms, 100 k-points, 900-point k-mesh for the density of states): 43 s on 16 vCPUs (Intel Xeon)."]}}